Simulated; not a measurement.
{"formula": "Hf3GaN", "space_group": "Cmcm", "property": "surface energy and work function", "of": {"face": "(0 1 0)", "termination": "half a plane of Ga, with 2 Hf at 1.40 Å beneath it as cut"}, "method": {"name": "r²SCAN on a slab", "program": "dft", "known_error": "In our r²SCAN tests, work functions were 0.2 eV too low on average and up to 0.7 (37 faces of 16 crystals), and five elements' mean surface energies within 21% of measurement; compounds' are untested."}, "notes": ["The surface stress is rough: in our test on one face of a metal, it went from 0.8 to 1.9 N/m with the mesh and the thickness.", "The cut leaves half of one plane on each side, and a face that ends in a whole plane can have very different values.", "The cut breaks 27.5 Hf–Ga (2.77 to 2.91 Å) and 13.8 Hf–Hf (3.30 Å) bonds per nm², for the two new faces together.", "The slab is bare and stoichiometric. A learned potential (PET-OMat) chose its cut and starting positions, from which r²SCAN relaxed it. A reconstruction may have been missed, and no other thickness was tried.", "The values leave out spin–orbit coupling."], "values": {"surface_energy_J_per_m2": 2.23, "work_function_eV": 4.93, "tensile_surface_stress_averaged_over_directions_N_per_m": 1.8, "outer_atoms_move_out_from_slab_middle_A": {"Ga": -0.01}}, "structure": {"cell": {"a": 3.338, "b": 11.237, "c": 8.704}, "sites": [["Hf", "4c", 0, 0.0494, 0.25], ["Hf", "8f", 0, 0.3712, 0.0474], ["Ga", "4c", 0, 0.7465, 0.25], ["N", "4a", 0, 0, 0]], "relaxed_in": "r²SCAN", "starting_structure": "a calculated one, made by putting other elements into a structure from the Materials Project or the Crystallography Open Database and relaxing it with the learned potential PET-OMat", "slab": {"atoms": 30, "thickness_A": 16.9, "surface_cell": {"a": 3.34, "b": 8.7, "gamma": 90.0}}}, "ground_state": {"method": "r²SCAN", "program": "dft", "energy_above_hull_meV_per_atom": 0, "magnetic_order": "none"}, "run_times": {"this_property": ["The learned potential PET-OMat, first guess at the structure, which DFT may not use (10 atoms): 6 s on 4 vCPUs (AMD EPYC).", "The learned potential PET-OMat, screening and relaxations of candidate slabs, 3 runs (at most 112 atoms): from 32 s (1 face) to 3.8 min (14 faces) on 16 vCPUs, summing to 5.0 min.", "r²SCAN relaxation in a fixed cell, 3 runs (cell with vacuum): from 42 s (30 atoms, 55 k-points, 5 steps) to 94 s (50 atoms, 25 k-points, 7 steps) on 16 vCPUs (AMD EPYC), summing to 3.6 min.", "r²SCAN single point, 6 runs: from 30 s (10 atoms, 1,360 k-points) to 94 s (50 atoms, 56 k-points, cell with vacuum) on 16 vCPUs (AMD EPYC), summing to 5.5 min.", "Together these used 3.8 vCPU-hours.", "These runs were for 3 cuts of its faces together."]}}